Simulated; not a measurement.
{"material": "amorphous Hf₅₈Si₂₉Ti₁₃ oxide", "nominal_atomic_percent": {"Hf": 19.33, "O": 66.67, "Si": 9.67, "Ti": 4.33}, "how_its_cells_were_made": "The learned potential PET-MAD-S 1.6 cooled 6 melts of about 100 atoms (starting temperature 3900 to 4400 K) at 85 to 98 K/ps, with its pressure corrected to DFT's, to 45% of their starting temperature, and then to 300 K in a few ps. VASP, in r²SCAN+rVV10 without spin, then relaxed each glass's atoms and volume at 0 K. Springs kept the hot anions from pairing. So fast a quench leaves more disorder than a real glass has, and the composition may really crystallise or unmix.", "cell": "Number 5 of 6. One cell's values scatter about the glass's.", "atoms_in_the_cell": {"Hf": 19, "O": 66, "Si": 9, "Ti": 5}, "structure": {"method": "A learned potential's quench, last relaxed in r²SCAN+rVV10 by our DFT code.", "cubic_cell_side_angstrom": 10.713, "positions_angstrom": {"Hf": [[0.07, 0.57, 9.36], [6.95, 6.97, 7.76], [4.75, 7.23, 10.29], [9.21, 9.47, 6.42], [0.29, 4.17, 1.39], [7.98, 3.77, 2.88], [7.41, 10.18, 9.2], [5.01, 10.13, 1.96], [1.71, 8.23, 7.99], [2.13, 1.51, 2.07], [2.21, 9.5, 0.5], [1.86, 2.92, 7.02], [7.87, 0.62, 3.78], [5.0, 2.48, 3.47], [3.42, 0.24, 5.09], [3.88, 0.58, 8.39], [10.13, 5.45, 8.57], [7.79, 6.55, 0.31], [9.65, 3.8, 5.66]], "O": [[2.02, 3.37, 1.48], [7.85, 8.79, 7.72], [1.92, 7.53, 10.6], [9.66, 0.17, 4.95], [9.09, 10.06, 10.53], [10.63, 5.55, 5.68], [8.72, 2.49, 4.24], [8.18, 8.08, 5.11], [6.37, 6.97, 3.86], [8.32, 5.16, 4.44], [6.19, 5.15, 5.94], [7.41, 1.54, 9.8], [1.02, 9.48, 9.31], [10.6, 4.43, 3.42], [5.71, 10.62, 8.22], [6.87, 2.01, 2.47], [9.26, 0.1, 8.02], [0.16, 8.5, 6.86], [1.47, 6.2, 8.36], [2.96, 7.2, 6.21], [6.01, 4.37, 3.29], [6.15, 10.6, 0.38], [5.96, 6.31, 0.82], [5.82, 5.71, 8.9], [4.47, 2.11, 9.67], [4.01, 7.84, 8.36], [0.02, 3.83, 7.52], [5.59, 3.36, 7.77], [4.18, 5.72, 4.38], [6.75, 7.98, 9.7], [2.92, 3.91, 8.53], [0.85, 4.65, 10.13], [1.61, 1.34, 8.35], [1.81, 6.27, 4.04], [9.13, 3.17, 1.29], [3.59, 5.48, 10.2], [1.51, 10.64, 4.91], [4.44, 9.14, 5.15], [8.68, 6.15, 7.5], [3.09, 2.03, 3.89], [9.97, 7.03, 10.07], [8.6, 4.86, 9.88], [7.24, 10.35, 5.46], [4.44, 1.59, 1.58], [9.01, 10.49, 2.42], [0.43, 2.27, 5.58], [3.46, 10.31, 10.01], [6.58, 9.48, 3.08], [4.2, 8.53, 1.01], [9.98, 2.41, 9.71], [3.12, 9.66, 7.07], [5.69, 7.75, 6.43], [8.31, 5.6, 1.99], [2.52, 4.49, 5.95], [0.14, 8.76, 1.23], [5.12, 0.52, 3.87], [10.1, 7.17, 3.67], [0.46, 6.11, 1.56], [3.45, 1.58, 6.57], [2.92, 10.29, 2.31], [1.15, 0.59, 0.5], [8.38, 8.07, 1.55], [5.93, 2.61, 5.26], [8.03, 3.42, 6.78], [0.43, 1.49, 3.07], [6.22, 3.59, 10.68]], "Si": [[5.76, 5.58, 4.39], [0.26, 5.89, 4.15], [2.23, 5.11, 9.38], [9.29, 9.41, 1.29], [4.14, 8.3, 6.67], [6.47, 3.57, 6.43], [2.83, 5.87, 5.22], [0.33, 0.97, 4.58], [0.41, 7.28, 0.48]], "Ti": [[5.75, 1.78, 0.18], [6.42, 8.84, 4.81], [8.45, 3.01, 10.25], [4.96, 4.09, 9.29], [8.35, 6.82, 3.57]]}}, "density": {"method": "The volume that VASP's r²SCAN+rVV10 gave after the learned potential's quench.", "known_error": "It was 4% from the measured density (root mean square) in 45 oxide glasses and dense films.", "g_per_cm3": 6.67}, "thermal_conductivity": {"method": "Calculated by the harmonic theory of Allen and Feldman, in r²SCAN+rVV10 without spin, by our plane-wave PAW DFT code. That relaxed the cell's atoms again at its volume, to 0.003 eV/Å, and found its force constants by perturbation theory, at 500 eV and Γ. They were interpolated to 4×4×4 wavevectors, with the long-ranged forces of the Born charges. A mode's diffusivity sums its couplings to the others by the heat flux, and we gave that sum's delta function a Gaussian's standard deviation of 1.3 meV, which is four spacings of the lower half of the modes. The modes have Bose–Einstein statistics, and the structure is frozen at every temperature. Anharmonicity, the long free paths of sound waves, any electrons' heat and a film's interfaces are left out.", "known_error": "It usually reads low, and it failed its check on films. For about 55 bulk oxide glasses at room temperature, it gave a median 0.8 of the measured value, and 0.65 to 1.1 for eight in ten. About a quarter of those were measured as diffusivities, which we multiplied by our own heat capacities. For 19 oxide and nitride films the median was 0.8 too, but that range was 0.5 to 1.6, and it predicted the changes between one laboratory's films no better than assuming none. In–Zn and In–Ga–Zn oxides read 0.45 to 0.75, and no oxide of Hf or Zr could be checked. Other temperatures are nearly unchecked, and the cold values can be much lower still, as Si₃N₄'s was at 100 K.", "at_300_k_w_per_m_k": 0.729, "along_x_y_and_z_at_300_k_w_per_m_k": [0.813, 0.706, 0.668], "by_temperature_w_per_m_k": {"100 K": 0.354, "150 K": 0.488, "200 K": 0.592, "250 K": 0.671, "300 K": 0.729, "400 K": 0.805, "500 K": 0.85, "600 K": 0.878}}, "dielectric_response": {"method": "Perturbation theory in r²SCAN+rVV10 by our DFT code, on a shifted 2×2×2 mesh, with the ions' part from the harmonic modes at Γ. One soft mode can dominate that part in a cell.", "known_error": "These weren't themselves checked against measurements. In 356 oxide cells both constants were a median 2% above those of a method in VASP, whose static constant erred by about 25% against measured oxides. That one was 1.6 to 1.8 times too high for five of nine films with much La or Zr, and only 0.4 to 0.6 of the four highest measured constants, those of Nb₂O₅, SrTa₂O₆, LaLuO₃ and a bismuth borate.", "electronic_dielectric_constant": 3.85, "static_dielectric_constant": 16.3, "mean_born_charges_e": {"Hf": 4.91, "O": -2.25, "Si": 3.66, "Ti": 4.49}}, "run_times": ["r²SCAN+rVV10 relaxation, perturbation theory with a field and Allen–Feldman sums in our DFT code (99 atoms): 743 s on 16 vCPUs (AMD EPYC)."]}